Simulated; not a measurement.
{"formula": "V4Ru5Ga", "space_group": "P4/mmm", "property": "optical response and colour of a metal", "method": {"name": "r²SCAN", "program": "dft", "known_error": "In our tests on 21 metals, its reflectance near 633 nm missed the measured one by 4 percentage points in the median, but by 19 to 28 in copper, TiN and AuAl₂, and in an earlier test by 38 in VN."}, "notes": ["The spectrum is that of independent particles, without local fields or spin–orbit coupling. The free electrons' damping isn't calculated, but taken as 0.1 eV. The transitions between bands are smeared by 0.1 eV, and their lifetimes, which would smooth peaks and dips, are left out.", "A reflectance is a flat surface's at normal incidence, and the colour is that of its mirror reflection in daylight. They and ε are means over polarisations. The film is free-standing and has that mean ε, and the sunlight is AM1.5G. The sphere is far smaller than the wavelength, and a value for a range is a mean over photon energy.", "These are the figures of the magnetic order that is given, and can change much with that order. The plasma energy and colour can be far off if the moments are false.", "The lowest plasmon is taken as the first energy at which ε₁ rises through zero with an ε₂ under 2, or under 5 if that zero is sharp. The strongest peak of energy loss can lie far higher. Over 8 eV ε₁ often grazes zero, so the plasmon can be many eV wide, and another zero could have counted. Its energy hasn't been tested against measurement.", "The remaining notes are on the crystal's structure and ground state.", "r²SCAN can give a metal moments that are too large, or that the real one lacks, and can choose the wrong order."], "caution": "The crystal's structure or ground state is in some doubt; see the notes after the results.", "structure": {"cell": {"a": 2.993, "c": 14.966}, "sites": [["V", "2g", 0, 0, 0.1007], ["V", "2g", 0, 0, 0.3028], ["Ru", "1c", 0.5, 0.5, 0], ["Ru", "2h", 0.5, 0.5, 0.1972], ["Ru", "2h", 0.5, 0.5, 0.3969], ["Ga", "1b", 0, 0, 0.5]], "relaxed_in": "r²SCAN", "starting_structure": "a calculated one from the Alexandria database"}, "values": {"unscreened_plasma_energy_of_free_electrons_eV": 3.83, "least_unscreened_plasma_energy_over_polarisations_eV": 1.63, "polarisation_of_plasmon_and_onset": "across c", "lowest_plasmon_eV": 12.95, "interband_onset_eV": null, "reflectance_percent": {"450 nm": 63, "550 nm": 61, "633 nm": 59, "650 nm": 59}, "permittivity_at_633_nm": {"ε1": 15, "ε2": 37}, "interband_ε2": {"0.5 eV": 73, "0.75 eV": 44, "1 eV": 30, "1.25 eV": 29, "1.5 eV": 39, "2 eV": 38, "3 eV": 32, "5 eV": 12}, "colour_CIELAB": {"L*": 82, "a*": -1, "b*": -2, "C*": 2}, "sunlight_absorbed_by_an_opaque_piece_percent": 39, "daylight_through_a_10_nm_film_percent": 10, "width_of_hyperbolic_range_eV": 0.0, "absorption_of_a_small_sphere_in_water_um2_per_um3": {"400 to 700 nm": 6.8, "700 to 1350 nm": 3.1}, "mean_interband_ε2_from_800_to_2500_nm": 39}, "ground_state": {"method": "r²SCAN", "program": "dft", "energy_above_hull_meV_per_atom": 35, "magnetic_order": "ferromagnetic", "kind_of_order_is_decided_in_this_method": false}, "notes_on_the_results": {"notes": ["The free electrons' plasma energy is 3.83 eV (4.5 across c and 1.6 along c). The plasmon is given for light polarised across c, where the crystal conducts best. That polarisation's ε₁ first rises through zero at 0.97 eV, but with an ε₂ of 34 that is too damped to count as a plasmon. The lowest zero that is sharp, or has little loss, is the plasmon at 12.95 eV.", "Up to 8 eV, the mean ε₂ of the transitions between bands has a local peak of 39 at 2.4 eV. For light polarised across c, the ε₂ of the transitions between bands is already over 1 at 0.3 eV, the lowest energy that is looked at, so no onset is given. A clear window, in which it stays under 1 just above the plasmon, is looked for only where the plasmon lies under 5 eV.", "At 633 nm, depending on the polarisation, it reflects 58% across c and 61% along c, a contrast of 3 points.", "The absorption of a small sphere of it in water has no strong, clear peak between 0.5 and 5 eV, but rises to 37 μm² per μm³ by 5 eV. The sphere's plasmon needs ε₁ near −3.5 and a small ε₂.", "From 2.68 eV to 2.94 eV, ε₁ is negative for one polarisation and positive for another, and that is the widest of several such stretches. But to count as hyperbolic it has to be larger in size than ε₂ in both, and no such range is 0.05 eV wide. Within that stretch it comes nearest at 2.84 eV, where ε is −3.4 + 34i across c and 1.0 + 33i along c.", "The remaining notes are on the crystal's structure and ground state.", "The magnetic order is undecided, since the lowest states are too close to rank with confidence."]}, "run_times": {"this_property": ["r²SCAN single point with independent-particle optics (10 atoms, 676 k-points, 338-point k-mesh for the optics, 166 bands, k·p interpolation between the k-points, spin-polarised): 3.4 min on 4 vCPUs (AMD EPYC)."]}}